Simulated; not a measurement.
{"material": "amorphous Al₆₇Hf₁₇La₁₆ oxynitride with 42% N", "family": "amorphous high-κ oxides", "design": {"base": "Al", "second": "La", "second_percent": 16, "third": "Hf", "third_percent": 17, "fourth": null, "fourth_percent": 0, "nitrogen": 42}, "nominal_atomic_percent": {"Al": 29.01, "Hf": 7.36, "La": 6.93, "N": 23.82, "O": 32.89}, "method": "One cell of this glass, which learned potentials quenched from the melt and DFT then relaxed. One cell's values scatter about the glass's. Springs kept the hot anions from pairing. So fast a quench leaves more disorder than a real glass has, and the composition may really crystallise or unmix. VASP then calculated the cells in r²SCAN+rVV10 at one k-point, without spin. A learned potential proposes how the ions follow a strain or a field, and directions in which it slides are pinned. That can leave one cell's modulus a fifth too high. The moduli are Voigt's averages, an upper bound. Neighbours are counted within 1.32 times the cation's usual distance to its three nearest anions, and their means are over the cations. The mean bond length averages each kind of bond's median. The formation energy is from the elements' crystals and molecules, with no correction. The electrons' responses are plain r²SCAN's. The spectrum is of independent electrons on a finer mesh, with the empty bands raised by HSE06's shift. Tauc's line is fitted where α is 30,000 to 200,000 per cm, and no gap is given where it ends well below the cells' lowest transitions. The index is at 633 nm, from ε∞ in a finite field, with that spectrum's dispersion.", "check_against_measurements": {"summary": "Against measurements on dense films and bulk glasses of oxides and oxynitrides, this method's mean error, and its root-mean-square error in a change, were: density 1% low and 5% (45 cases); Young's modulus 18% low and 21% (29 cases); index 1% high and 3% (34 cases); dielectric constant κ 3% low and 37% (76 cases); Tauc gap 13% low and 23% (31 cases, and 1 with no value). Over amorphous materials of all sorts, they were 1% high and 2% for 50 bond lengths, and 1% high and 13% for 53 coordination numbers. No formation energy or thermal conductivity was compared.", "properties": {"density": {"bar": "met", "least_change_taken_as_resolved": "12%"}, "Young's modulus": {"bar": "missed, with an error in a change of 21% (23% among films), against a bar of 11% and 64% for predicting no change", "least_change_taken_as_resolved": "26%"}, "refractive index": {"bar": "missed, with an error in a change of 4.1% among films, against a bar of 3.5% and 19% for predicting no change", "least_change_taken_as_resolved": "7%"}, "dielectric constant κ": {"bar": "missed, with an error in a change of 37% (45% among films), against a bar of 15% and 90% for predicting no change", "least_change_taken_as_resolved": "57%"}, "Tauc gap": {"bar": "missed, with an error in a change of 23%, against a bar of 9% and 39% for predicting no change", "least_change_taken_as_resolved": "26%"}, "mean bond length": {"bar": "missed, with an error in a change of 2.7% among films, against a bar of 2% and 22% for predicting no change", "least_change_taken_as_resolved": "4%"}, "mean coordination number": {"bar": "missed, with an error in a change of 13% (15% among films), against a bar of 10% and 69% for predicting no change", "least_change_taken_as_resolved": "17%"}}}, "atoms_in_the_cell": {"Al": 29, "Hf": 7, "La": 6, "N": 23, "O": 32}, "density_g_per_cm3": 5.043, "youngs_modulus_gpa": 164.769, "mean_coordination": 4.786, "mean_bond_length_angstrom": 2.037, "formation_energy_ev_per_atom": -2.544, "bulk_modulus_gpa": 133.904, "shear_modulus_gpa": 63.621, "failures": [], "structure_from_the_learned_potential": {"cubic_cell_side_angstrom": 10.675, "positions_angstrom": {"Al": [[7.341, 4.094, 6.475], [3.292, 6.658, 2.577], [6.127, 8.129, 3.505], [0.876, 9.976, 1.985], [7.111, 9.824, 5.553], [3.545, 9.396, 4.632], [4.107, 3.761, 2.012], [2.425, 4.153, 7.315], [7.973, 6.784, 5.299], [8.643, 9.428, 8.215], [2.01, 8.103, 0.037], [1.052, 4.36, 3.191], [1.954, 6.591, 5.082], [3.327, 3.414, 9.831], [3.302, 2.409, 4.087], [6.595, 1.161, 7.909], [7.475, 10.627, 10.639], [8.367, 10.087, 2.805], [8.455, 6.292, 8.497], [8.925, 4.324, 3.205], [1.956, 2.102, 1.08], [8.744, 1.932, 4.47], [0.562, 7.657, 7.881], [0.724, 2.59, 6.057], [9.621, 1.698, 1.433], [3.159, 8.824, 7.657], [3.622, 6.598, 8.891], [3.873, 9.426, 1.942], [5.206, 3.118, 7.206]], "Hf": [[6.224, 4.46, 3.792], [5.865, 8.688, 8.52], [10.281, 5.358, 6.422], [3.289, 0.79, 6.767], [4.587, 0.125, 10.374], [5.655, 0.772, 3.545], [4.721, 6.319, 5.805]], "La": [[9.881, 7.304, 2.557], [0.014, 4.863, 10.209], [0.151, 1.242, 9.238], [6.553, 6.916, 0.742], [7.137, 3.384, 10.606], [0.158, 9.851, 5.587]], "N": [[8.145, 0.638, 1.472], [2.367, 3.133, 2.588], [7.409, 4.724, 2.155], [4.992, 2.785, 3.359], [5.469, 9.48, 4.603], [4.182, 10.204, 8.362], [10.261, 6.279, 8.45], [6.197, 9.322, 10.393], [7.702, 0.406, 4.289], [6.318, 6.587, 4.508], [6.946, 2.999, 7.936], [2.138, 7.835, 8.874], [7.144, 10.158, 7.38], [0.578, 7.199, 6.025], [2.539, 9.617, 6.138], [8.209, 5.669, 6.795], [7.883, 3.532, 4.783], [0.605, 3.782, 7.48], [5.475, 4.46, 6.065], [4.95, 0.165, 1.826], [0.628, 0.89, 1.128], [4.461, 7.493, 7.397], [7.703, 8.356, 2.503]], "O": [[3.1, 9.453, 0.372], [9.228, 5.939, 4.311], [2.814, 5.413, 6.088], [2.562, 6.722, 0.955], [1.597, 3.257, 10.414], [3.651, 0.702, 4.523], [2.426, 9.498, 3.017], [2.57, 2.7, 5.691], [3.325, 1.693, 10.644], [4.409, 5.314, 2.78], [8.072, 5.453, 9.994], [8.339, 8.501, 5.514], [8.858, 10.609, 9.502], [0.553, 8.583, 0.918], [5.27, 1.438, 6.632], [3.634, 2.869, 8.073], [9.486, 2.746, 10.612], [10.386, 4.883, 2.121], [10.345, 9.241, 7.805], [4.703, 7.895, 2.303], [3.402, 7.474, 4.491], [10.196, 9.707, 3.162], [9.522, 2.579, 2.962], [0.407, 4.023, 4.819], [1.316, 1.096, 7.238], [1.735, 6.011, 3.419], [7.819, 7.908, 8.641], [6.322, 1.185, 9.757], [10.117, 1.49, 5.5], [2.929, 5.003, 8.884], [5.083, 6.93, 9.767], [4.595, 3.908, 0.319]]}}, "structure_relaxed_by_dft": {"cubic_cell_side_angstrom": 10.68, "positions_angstrom": {"Al": [[7.337, 4.097, 6.48], [3.305, 6.659, 2.584], [6.13, 8.137, 3.506], [0.878, 9.97, 1.983], [7.117, 9.829, 5.556], [3.543, 9.4, 4.632], [4.107, 3.762, 2.016], [2.424, 4.155, 7.313], [7.967, 6.787, 5.304], [8.645, 9.436, 8.231], [2.018, 8.096, 0.04], [1.055, 4.364, 3.188], [1.957, 6.585, 5.081], [3.33, 3.42, 9.83], [3.301, 2.404, 4.09], [6.602, 1.161, 7.916], [7.475, 10.642, 10.643], [8.369, 10.091, 2.801], [8.461, 6.298, 8.504], [8.926, 4.325, 3.209], [1.962, 2.099, 1.076], [8.746, 1.934, 4.464], [0.562, 7.654, 7.878], [0.725, 2.592, 6.053], [9.63, 1.696, 1.432], [3.162, 8.824, 7.656], [3.625, 6.601, 8.899], [3.878, 9.425, 1.934], [5.209, 3.117, 7.212]], "Hf": [[6.22, 4.464, 3.8], [5.865, 8.674, 8.541], [10.273, 5.358, 6.412], [3.294, 0.79, 6.76], [4.588, 0.127, 10.373], [5.656, 0.774, 3.551], [4.713, 6.32, 5.805]], "La": [[9.886, 7.309, 2.599], [0.023, 4.875, 10.229], [0.144, 1.274, 9.222], [6.567, 6.91, 0.754], [7.135, 3.393, 10.619], [0.151, 9.858, 5.593]], "N": [[8.147, 0.646, 1.473], [2.368, 3.133, 2.588], [7.403, 4.717, 2.15], [4.988, 2.786, 3.365], [5.467, 9.488, 4.607], [4.182, 10.205, 8.365], [10.269, 6.273, 8.45], [6.193, 9.337, 10.403], [7.713, 0.4, 4.291], [6.315, 6.593, 4.507], [6.961, 2.994, 7.933], [2.137, 7.836, 8.878], [7.159, 10.167, 7.383], [0.576, 7.198, 6.024], [2.536, 9.61, 6.139], [8.194, 5.682, 6.804], [7.9, 3.542, 4.784], [0.596, 3.786, 7.478], [5.483, 4.457, 6.063], [4.953, 0.165, 1.832], [0.631, 0.887, 1.128], [4.452, 7.49, 7.399], [7.707, 8.36, 2.5]], "O": [[3.105, 9.454, 0.364], [9.223, 5.926, 4.328], [2.82, 5.403, 6.08], [2.589, 6.716, 0.952], [1.605, 3.267, 10.425], [3.655, 0.703, 4.541], [2.427, 9.502, 3.015], [2.566, 2.699, 5.692], [3.333, 1.702, 10.641], [4.413, 5.309, 2.798], [8.066, 5.468, 10.002], [8.337, 8.5, 5.508], [8.862, 10.633, 9.504], [0.56, 8.563, 0.93], [5.273, 1.438, 6.636], [3.632, 2.866, 8.075], [9.488, 2.765, 10.63], [10.388, 4.904, 2.128], [10.343, 9.232, 7.809], [4.707, 7.899, 2.308], [3.406, 7.471, 4.49], [10.204, 9.718, 3.168], [9.529, 2.585, 2.957], [0.413, 4.033, 4.819], [1.314, 1.097, 7.23], [1.744, 6.012, 3.414], [7.829, 7.917, 8.665], [6.322, 1.193, 9.766], [10.137, 1.49, 5.475], [2.936, 5.002, 8.884], [5.099, 6.944, 9.759], [4.596, 3.916, 0.323]]}}, "run_times": ["melt and quench on the learned potential PET-MAD-S 1.6 (with VASP's single points, to correct its pressure), 6 runs (97 to 104 atoms): 4,842 to 6,782 s each on 4 vCPUs (AMD EPYC).", "r²SCAN+rVV10 relaxation in VASP, 6 runs (97 to 104 atoms): 264 to 4,671 s each on 16 vCPUs (AMD EPYC, Intel Xeon).", "r²SCAN response to a field in VASP, 4 runs (97 to 104 atoms): 1,424 to 2,160 s each on 16 vCPUs (AMD EPYC, Intel Xeon).", "r²SCAN+rVV10 force constants in VASP, 4 runs (97 to 104 atoms): 690 to 1,166 s each on 16 vCPUs (AMD EPYC, Intel Xeon).", "r²SCAN+rVV10 elastic constants in VASP, 6 runs (97 to 104 atoms): 778 to 1,535 s each on 16 vCPUs (AMD EPYC, Intel Xeon).", "HSE06 levels in VASP, 4 runs (97 to 104 atoms): 163 to 283 s each on 16 vCPUs (AMD EPYC, Intel Xeon).", "r²SCAN optical spectrum in VASP, 4 runs (97 to 104 atoms): 782 to 1,055 s each on 16 vCPUs (AMD EPYC)."]}